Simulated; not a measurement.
{"formula": "Ca3Ga3TaSi2O14", "space_group": "P321", "property": "orbital make-up of the electronic states", "method": {"name": "r²SCAN, with Löwdin's projections of the states", "program": "our DFT code", "known_error": "In our tests on 61 crystals, our DFT code and VASP agreed within 0.05 eV on a centre and 1 point on a share nine times in ten, but another choice of orbitals often changes a share by 10 to 60% of itself, and typically moves a centre by 0.1 eV, or by 0.3 for an early metal's d and 0.7 for a metal's p."}, "notes": ["Our DFT code projects the states on free atoms' orbitals, made orthogonal by Löwdin's method, and our own script averages over energy, so counts and shares are approximate.", "A shell's centre is the mean energy of the middle 80% of its filled states, over all its element's atoms, and its marks are the means around their 10% and 90% points. Its count includes its share of the bonds, so a formally empty shell has one too.", "What a shell has below the lowest energy that is counted, as in the 2s bands of N, O and F, is left out, so its count can be short.", "Energies are from the valence-band top, and states are counted down to −12 eV, or −17 for Ga 4s. A shell may have gaps between its marks, so its centre is a mean and needn't be a level. Weight in a distant band can pull a mark far out, and the centre too.", "The shares of the highest filled and the lowest empty state are means over any states that are degenerate with them. Those within 0.3 eV can differ, since a flatter band nearby can outweigh that state.", "The rest of the states lies in shells that aren't named, such as most elements' outer s, or in no orbital, as between the atoms. Most metals' empty p shells aren't projected on, so their neighbours' counts and shares take in part of that weight.", "The empty d shell of Ca is projected on for the shares, and not for the counts.", "The d shell of Ca is wide enough to take in part of the neighbours' states, so its weight in the filled states can be too high.", "These states are calculated without spin–orbit coupling, which would split Ta 5d.", "The remaining notes are on the crystal's structure and ground state.", "In a wide-gap oxide of Ti, V, Nb, Ta, Mo or W, the gap in r²SCAN is typically 0 to 15% below the measured edge of absorption, by our tests."], "structure": {"cell": {"a": 8.105, "c": 4.978}, "sites": [["Ca", "3e", 0.4234, 0, 0], ["Ga", "3f", 0.7448, 0, 0.5], ["Ta", "1a", 0, 0, 0], ["Si", "2d", "1/3", "2/3", 0.5511], ["O", "2d", "1/3", "2/3", 0.2304], ["O", "6g", 0.0846, 0.2252, 0.2361], ["O", "6g", 0.1554, 0.679, 0.6903]], "relaxed_in": "r²SCAN", "starting_structure": "a measured one from the Crystallography Open Database"}, "values": {"filled_shells": {"Ga 4s": {"electrons_per_atom": 0.5, "centre_eV": -5.61, "lower_mark_eV": -6.7, "upper_mark_eV": -3.5}, "Ga 4p": {"electrons_per_atom": 0.8, "centre_eV": -3.42, "lower_mark_eV": -4.9, "upper_mark_eV": -1.7}, "Ta 5d": {"electrons_per_atom": 2.3, "centre_eV": -3.33, "lower_mark_eV": -5.0, "upper_mark_eV": -1.4}, "Si 3p": {"electrons_per_atom": 0.9, "centre_eV": -3.5, "lower_mark_eV": -5.1, "upper_mark_eV": -1.4}, "O 2p": {"electrons_per_atom": 5.1, "centre_eV": -1.97, "lower_mark_eV": -4.7, "upper_mark_eV": -0.3}}, "shares_within_0.3_eV_of_the_valence_band_top_percent": {"O 2p": 95, "Ca 3d": 2, "Si 3p": 1, "the rest": 2}, "shares_within_0.3_eV_of_the_conduction_band_bottom_percent": {"Ta 5d": 53, "Ga 4s": 15, "O 2p": 9, "Ga 4p": 7, "Ca 3d": 2, "the rest": 14}, "shares_of_the_highest_filled_state_percent": {"O 2p": 97, "Si 3p": 1, "the rest": 2}, "shares_of_the_lowest_empty_state_percent": {"Ta 5d": 37, "Ga 4s": 20, "O 2p": 6, "Ga 4p": 4, "Ca 3d": 2, "the rest": 31}}, "ground_state": {"method": "r²SCAN", "program": "our DFT code", "energy_above_hull_meV_per_atom": 4, "magnetic_order": "none"}, "run_times": {"this_property": ["Our DFT code, r²SCAN single point with density of states, 2 runs (23 atoms, 80 k-points, 704-point k-mesh for the density of states): 26 to 35 s each on 16 vCPUs.", "Of these, the runs added for the analysis of the shells used 9.3 vCPU-minutes.", "Of these, the runs added for the analysis of the band edges used 6.9 vCPU-minutes."]}}